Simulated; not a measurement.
{"formula": "Li3SbO3", "space_group": "I-43m", "property": "band gap", "method": {"name": "HSE06, without phonons or spin–orbit coupling, but for the values that name the coupling", "program": "dft", "known_error": "In our tests on 31 oxides and halides of Zn, Cd, Ga, In, Ge, Sn or Sb, HSE06's gap was nearly always narrower than the measured one, by 0.55 eV on average."}, "notes": ["The change that spin–orbit coupling makes to the gap is from HSE06 made self-consistent with it."], "structure": {"cell": {"a": 8.576}, "sites": [["Li", "24g", 0.1226, 0.1226, 0.4118], ["Sb", "8c", 0.3594, 0.3594, 0.3594], ["O", "24g", 0.1289, 0.1289, 0.6332]], "relaxed_in": "r²SCAN", "starting_structure": "a calculated one from the Materials Project"}, "values": {"band_gap_eV": 3.95, "gap_type": "indirect", "valence_top_at": "Γ", "conduction_bottom_at": "H", "least_direct_gap_eV": 4.09, "least_direct_gap_at": "H", "band_gap_with_spin_orbit_eV": 3.82, "least_direct_gap_with_spin_orbit_eV": 3.95}, "ground_state": {"method": "r²SCAN", "program": "dft", "energy_above_hull_meV_per_atom": 34, "band_gap_eV": 3.31, "band_gap_with_spin_orbit_eV": 3.19, "magnetic_order": "none"}, "run_times": {"this_property": ["HSE06 single point with band energies, 2 runs (28 atoms, 3×3×3 k-mesh): 38 s (bands at 1 k-point) and 41 s (bands at 3 k-points) on 16 vCPUs (Intel Xeon).", "HSE06+SOC single point with band energies (28 atoms, 3×3×3 k-mesh, bands at 1 k-point): 2.2 min on 32 vCPUs (Intel Xeon).", "Together these used 91 vCPU-minutes."]}}